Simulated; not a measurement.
{"formula": "C5H9NO", "space_group": "P2_1/c", "property": "orbital make-up of the electronic states", "method": {"name": "r²SCAN+rVV10, with Löwdin's projections of the states", "program": "our DFT code", "known_error": "In our tests on 61 crystals, our DFT code and VASP agreed within 0.05 eV on a centre and 1 point on a share nine times in ten, but another choice of orbitals often changes a share by 10 to 60% of itself, and typically moves a centre by 0.1 eV, or by 0.3 for an early metal's d and 0.7 for a metal's p."}, "notes": ["Our DFT code projects the states on free atoms' orbitals, made orthogonal by Löwdin's method, and our own script averages over energy, so counts and shares are approximate.", "A shell's centre is the mean energy of the middle 80% of its filled states, over all its element's atoms, and its marks are the means around their 10% and 90% points. Its count includes its share of the bonds, so a formally empty shell has one too.", "What a shell has below the lowest energy that is counted, as in the 2s bands of N, O and F, is left out, so its count can be short.", "Energies are from the valence-band top, and states are counted down to −12 eV. A shell may have gaps between its marks, so its centre is a mean and needn't be a level. Weight in a distant band can pull a mark far out, and the centre too.", "The shares of the highest filled and the lowest empty state are means over any states that are degenerate with them. Those within 0.3 eV can differ, since a flatter band nearby can outweigh that state.", "The rest of the states lies in shells that aren't named, such as most elements' outer s, or in no orbital, as between the atoms.", "The remaining notes are on the crystal's structure and ground state.", "In a crystal of molecules, the gap in r²SCAN+rVV10 was typically 35 to 45% narrower than by G₀W₀ in our tests."], "structure": {"cell": {"a": 6.152, "b": 11.914, "c": 7.102, "beta": 111.25}, "sites": [["C", "4e", 0.0054, 0.2132, 0.1316], ["C", "4e", 0.0452, 0.6624, 0.8729], ["C", "4e", 0.1788, 0.1047, 0.631], ["C", "4e", 0.3424, 0.0904, 0.1769], ["C", "4e", 0.3663, 0.1971, 0.6929], ["H", "4e", 0.0924, 0.6414, 0.7427], ["H", "4e", 0.1544, 0.0741, 0.4801], ["H", "4e", 0.1952, 0.6432, 1.0091], ["H", "4e", 0.2247, 0.0334, 0.7339], ["H", "4e", 0.2139, 0.0284, 0.0922], ["H", "4e", 0.4186, 0.0633, 0.3352], ["H", "4e", 0.4841, 0.1905, 0.8509], ["H", "4e", 0.4829, 0.0953, 0.1178], ["H", "4e", 0.4758, 0.1969, 0.6013], ["O", "4e", 0.1356, 0.6365, 0.3875], ["N", "4e", 0.2327, 0.1991, 0.159]], "relaxed_in": "r²SCAN+rVV10", "starting_structure": "a measured one from the Crystallography Open Database"}, "values": {"filled_shells": {"C 2p": {"electrons_per_atom": 2.8, "centre_eV": -4.83, "lower_mark_eV": -8.1, "upper_mark_eV": -2.6}, "H 1s": {"electrons_per_atom": 0.7, "centre_eV": -4.81, "lower_mark_eV": -8.6, "upper_mark_eV": -1.8}, "O 2p": {"electrons_per_atom": 4.7, "centre_eV": -2.68, "lower_mark_eV": -6.2, "upper_mark_eV": -0.3}, "N 2p": {"electrons_per_atom": 3.1, "centre_eV": -4.26, "lower_mark_eV": -8.8, "upper_mark_eV": -0.2}}, "shares_within_0.3_eV_of_the_valence_band_top_percent": {"N 2p": 38, "O 2p": 35, "H 1s": 13, "C 2p": 11, "the rest": 2}, "shares_within_0.3_eV_of_the_conduction_band_bottom_percent": {"C 2p": 46, "H 1s": 17, "O 2p": 16, "N 2p": 13, "the rest": 8}, "shares_of_the_highest_filled_state_percent": {"N 2p": 49, "O 2p": 24, "H 1s": 15, "C 2p": 10, "the rest": 2}, "shares_of_the_lowest_empty_state_percent": {"C 2p": 46, "H 1s": 18, "O 2p": 17, "N 2p": 11, "the rest": 8}}, "ground_state": {"method": "r²SCAN+rVV10", "program": "our DFT code", "energy_above_hull_meV_per_atom": 107, "magnetic_order": "none"}, "notes_on_the_results": {"notes": ["The remaining notes are on the crystal's structure and ground state.", "Its volume ends 8% smaller than in the measured structure from which it began. The calculation leaves out thermal and zero-point expansion."]}, "run_times": {"this_property": ["Our DFT code, r²SCAN+rVV10 single point with density of states (64 atoms, 60 k-points, 450-point k-mesh for the density of states): 2.2 min on 16 vCPUs (Intel Xeon)."]}}